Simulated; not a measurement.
{"formula": "CaAg2Bi2", "space_group": "P2_1/m", "property": "band gap", "method": {"name": "HSE06, without phonons or spin–orbit coupling, but for the values that name the coupling", "program": "dft", "known_error": "In our tests HSE06 closed several narrow gaps, of up to 0.3 eV, and an optical one of 0.75 eV. A zero can also be false where the real crystal has a lower symmetry."}, "structure": {"cell": {"a": 4.749, "b": 4.634, "c": 12.288, "beta": 93.4}, "sites": [["Ca", "2e", 0.1771, 0.25, 0.2815], ["Ag", "2e", 0.2032, 0.25, 0.8538], ["Ag", "2e", 0.8187, 0.25, 0.4971], ["Bi", "2e", 0.3352, 0.25, 0.6393], ["Bi", "2e", 0.7446, 0.25, 0.999]], "relaxed_in": "r²SCAN+rVV10", "starting_structure": "a calculated one from the Alexandria database"}, "values": {"band_gap_eV": 0.0, "band_gap_with_spin_orbit_eV": 0.0}, "ground_state": {"method": "r²SCAN+rVV10", "program": "dft", "energy_above_hull_meV_per_atom": 120, "band_gap_eV": 0.0, "band_gap_with_spin_orbit_eV": 0.0, "magnetic_order": "none"}, "notes_on_the_results": {"notes": ["When HSE06 is made self-consistent with spin–orbit coupling, there is still no gap.", "The remaining notes are on the crystal's structure and ground state.", "Another structure of this formula, one from Alexandria in space group Cmcm, lies 67 meV per atom below the crystal."]}, "run_times": {"this_property": ["HSE06 single point with band energies (10 atoms, 60 k-points, bands at 8 k-points): 51 s on 16 vCPUs (Intel Xeon).", "r²SCAN+SOC single point with band energies (10 atoms, 100 k-points, with a search for the band edges over many further k-points): 78 s on 16 vCPUs (Intel Xeon).", "HSE06+SOC single point with band energies (10 atoms, 60 k-points, bands at 3 k-points): 2.0 min on 32 vCPUs (AMD EPYC).", "r²SCAN single point (10 atoms, 32 k-points): 5 s on 4 vCPUs (AMD EPYC).", "r²SCAN single point (10 atoms, 324 k-points): 14 s on 16 vCPUs (Intel Xeon).", "r²SCAN single point with band energies (10 atoms, 168 k-points, bands at 258 k-points): 19 s on 16 vCPUs (Intel Xeon).", "Together these used 1.8 vCPU-hours."]}}